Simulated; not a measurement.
{"step": "CH3C(CH2)NH2* → CH2C(CH2)NH2* + H*", "face": "NiAl(100)", "about": "Part of a network of reactions for the thermal atomic layer deposition of NiAl on itself. The slab was cut from the crystal at rev-vdW-DF2's lattice (a = 2.881 Å), and is 8.6 Å thick, with its lowest 57% of atoms held and Al outermost. In rev-vdW-DF2 its surface energy is 26% above that of the lowest face that was tried, (110), at chemical potentials midway between those of the film's equilibria with its two neighbouring solids. In rev-vdW-DF2's tests of this slab with Cl, CO and an adatom, a finer k-mesh than the energies' moved an energy of adsorption by up to 0.02 eV (1.4%), a wider cell (where the site was the same) by 0.007 eV (0.4%), and more held layers by 0.03 eV (1.9%), where the percentages are of those energies' mean size.", "method": "Plane-wave PAW DFT in our DFT code. rev-vdW-DF2 made the structures and vibrations, from starts that learned potentials proposed, and r²SCAN+rVV10, optB88-vdW and RPBE are single points on those structures. optB88-vdW is close kin to rev-vdW-DF2, so their agreement shows little, and RPBE has no dispersion, so it binds large fragments too weakly. A star marks what is adsorbed. Each fragment is alone in its cell on a clean face, where a film that grows is crowded and rough. Energies are electronic, with no zero-point energy unless they say so. The slab is Al48Ni36, with its lowest 48 atoms held, in a cell of 1.00 nm² by 25 Å, with a dipole correction. Its k-mesh is 2×2 shifted for structures and 3×3 shifted for energies, which are extrapolated from a Gaussian smearing of 0.2 eV. Each energy had a search for lower electronic states. rev-vdW-DF2's also tested for a magnet, and the other methods have spin only where it found one. Wavenumbers are with the slab held still, so by the reduced mass the stretch of a bond to one of its atoms is too low, by up to about half where that atom is much the lighter. Reactants and products are each at their lowest found, and apart, from runs that aren't among those timed here. Free molecules and solids were relaxed in rev-vdW-DF2 too, in cells and meshes of their own, and each method has one cutoff for them and the slab. Atoms count as bonded within 1.22 times the sum of their covalent radii plus 0.1 Å, and hollows of different stacking aren't told apart.", "search": "The learned potential PET-MAD began 18 scans and 40 guesses with the bonds half made, and refined the lowest, which it also tried at 24 other places. Another learned potential climbed from 32 copies of the lowest tops. DFT tried 2 of the lowest paths, and a lower one may exist. Moves between sites and conformers are taken to be faster than the step. One calculator jumped between all these structures, which is the likely cause of any warning on its trajectory's energy.", "known_errors": ["Against 15 barriers of small molecules on Ru, Rh, Ir and NiAl, derived from measurements (three are those of functionals that match molecular beams, one of them RPBE), the mean absolute error was 0.41 eV (46% of the mean size) in rev-vdW-DF2, 0.50 (55%) in r²SCAN+rVV10, 0.35 (39%) in optB88-vdW and 0.16 (18%) in RPBE. On average rev-vdW-DF2 put the 7 from the gas 0.56 eV (77%) too low, the 5 splittings on the surface 0.29 eV (31%) too low and the 3 recombinations 0.28 eV (22%) too high. In rev-vdW-DF2, 29 differences between them of over 0.2 eV (0.87 on average) were 58% off, and 86% had the right sign. So rev-vdW-DF2 missed our pass mark (0.2 eV and 25%, with differences under 50% off and 85% right in sign). RPBE met it. Trends between faces are barely tested. No measured case had a halogen, a precursor or a large ligand, or was on Mo or a silicide.", "A random 162 steps were searched again on PET-MAD alone, about three times as hard and from another seed. In rev-vdW-DF2 its top was over 0.1 eV lower (about 14% of a typical barrier) in 24, and that much higher in 11. Only 10 of the lower ones were converged saddles that lead to the products, and those were at most 0.5 eV lower.", "As a test of the program alone, VASP made r²SCAN+rVV10 single points on the same structures for 1099 steps of smaller fragments without spin. Its barriers differed from our DFT code's by a mean 0.004 eV (0.6% of their mean size), and by at most 0.03."], "outcome": "The top is a saddle that was converged on DFT's forces, with a negative curvature along its mode. DFT relaxations from its two sides gave the structures before and after it. Those could stop at 0.05 eV/Å, so either may be a shelf and no true minimum.", "top_above_the_reactants_eV": {"rev-vdW-DF2": 1.31, "r²SCAN+rVV10": 1.42, "optB88-vdW": 1.35, "RPBE": 1.28, "range": "0.14 eV, 10% of their mean size (0.11 eV without RPBE)"}, "top_above_the_free_molecule_eV": {"rev-vdW-DF2": -1.26, "r²SCAN+rVV10": -1.36, "optB88-vdW": -1.3, "RPBE": -0.3, "range": "1.06 eV, 100% of their mean size (0.10 eV without RPBE)", "signs": "agree"}, "reaction_energy_eV": {"rev-vdW-DF2": 0.18, "r²SCAN+rVV10": 0.19, "optB88-vdW": 0.16, "RPBE": 0.11, "range": "0.08 eV, 50% of their mean size (0.03 eV without RPBE)", "signs": "agree"}, "rates": {"about": "By transition-state theory, at kT/h over the highest in free energy of the top and the two sides, with no tunnelling, diffusion or count of equivalent paths. Where two fragments meet, a constant is per site, and is to be multiplied by both coverages. The adsorbate's atoms vibrate harmonically on a rigid slab, with imaginary modes and those under 50 cm⁻¹ raised to that, which understates the entropy of what is loosely bound.", "°C": [200, 300, 400], "forward": {"rev-vdW-DF2_zero_point_change_to_the_top_eV": -0.16, "rev-vdW-DF2_prefactor_over_the_top_at_300_°C_per_s": "1.1e+13", "log10_rate_constant_per_s": {"rev-vdW-DF2": [0.7, 2.9, 4.5], "r²SCAN+rVV10": [-0.4, 2.0, 3.7], "optB88-vdW": [0.3, 2.6, 4.2], "RPBE": [1.0, 3.2, 4.7], "range": [1.4, 1.2, 1.0], "range_without_RPBE": [1.1, 0.9, 0.8]}}, "backward": {"rev-vdW-DF2_zero_point_change_to_the_top_eV": -0.04, "rev-vdW-DF2_prefactor_over_the_top_at_300_°C_per_s": "3.1e+12", "log10_rate_constant_per_s": {"rev-vdW-DF2": [0.9, 2.9, 4.3], "r²SCAN+rVV10": [-0.2, 2.0, 3.6], "optB88-vdW": [0.3, 2.4, 3.9], "RPBE": [0.4, 2.5, 4.0], "range": [1.1, 0.9, 0.7], "range_without_RPBE": [1.1, 0.9, 0.7]}}, "from_the_gas": {"about": "Of an ideal gas that is trapped at every collision, and then either leaves or takes this step, on 15 sites a nm².", "collisions_per_site_and_s_at_10_Pa": [11000.0, 9700.0, 9000.0], "log10_chance_per_collision": {"rev-vdW-DF2": [0.0, 0.0, 0.0], "r²SCAN+rVV10": [0.0, 0.0, 0.0], "optB88-vdW": [0.0, 0.0, 0.0], "RPBE": [-1.4, -2.1, -2.5], "range": [1.4, 2.1, 2.5], "range_without_RPBE": [0.0, 0.0, 0.0]}}}, "in_rev-vdW-DF2": {"apart": {"CH3C(CH2)NH2*": "C to 1 Al (×2); N to 1 Al", "CH2C(CH2)NH2*": "C to 1 Al (×2)", "H*": "H to 1 Al"}, "along_the_path": {"before": {"eV_against_the_top_on_the_structures_mesh": -0.14, "parting_C5–H6_Å": 1.11, "bonded": "C to 1 Al; N to 1 Al"}, "top": {"eV_against_the_top_on_the_structures_mesh": 0.0, "parting_C5–H6_Å": 1.4, "bonded": "C to 1 Al; H to 1 Al; N to 1 Al"}, "after": {"eV_against_the_top_on_the_structures_mesh": -0.8, "parting_C5–H6_Å": 2.82, "bonded": "C to 1 Al; H to 1 Al; N to 1 Al"}}, "at_the_top": {"bonds_to_the_slab_Å": {"C1–Al(s)": [2.1], "H6–Al(s)": [1.84], "N9–Al(s)": [2.1]}, "own_bonds_Å": {"C1–C4": 1.46, "C4–C5": 1.4, "C5–H6": 1.4, "C4–N9": 1.45}, "bader_charge_e": -1.08, "bader_charges_e": {"C1": -0.54, "C4": 0.25, "C5": -0.04, "N9": -1.23}, "work_function_eV": {"clean": 4.22, "with_it": 3.62}, "largest_move_of_a_slab_atom_Å": 0.17, "wavenumbers_cm-1": "892i 110 121 125 244 320 349 408 431 491 548 616 677 786 881 932 973 1010 1039 1075 1109 1228 1289 1372 1405 1527 1546 2884 2999 3013 3088 3199 3351", "structure_Å": "C1 0.00 0.00 2.23; H2 -0.09 1.00 2.68; H3 0.97 -0.44 2.53; C4 -1.13 -0.85 2.60; C5 -2.42 -0.44 2.95; H6 -3.21 -0.40 1.80; H7 -3.06 -1.17 3.46; H8 -2.53 0.58 3.32; N9 -1.06 -2.20 2.09; H10 -0.12 -2.62 2.21; H11 -1.74 -2.83 2.54; Al(s) 0.22 0.20 0.15; Al(s) -3.75 -0.59 0.05; Al(s) -1.34 -2.26 0.01"}}, "notes": ["No barrier was sought between the gas and its adsorbed state."], "run_times": ["a search for a fragment's poses with the learned potential PET-MAD (95 atoms): 510 s on 16 vCPUs (AMD EPYC).", "a search for a step's saddles with the learned potential PET-MAD (95 atoms): 1,620 s on 16 vCPUs (AMD EPYC).", "rev-vdW-DF2 search for a saddle and its ends in our DFT code, with the learned potential PET-MAD choosing the steps (95 atoms): 518 s on 16 vCPUs (AMD EPYC).", "rev-vdW-DF2 relaxation of a slab in our DFT code (84 atoms): 53 s on 16 vCPUs (Intel Xeon).", "rev-vdW-DF2 single point on a slab in our DFT code, with a search for lower electronic states, 3 runs (84 to 95 atoms): 25 to 516 s each on 16 vCPUs (AMD EPYC, Intel Xeon).", "r²SCAN+rVV10 single point on a slab in our DFT code, with a search for lower electronic states, 2 runs (84 to 95 atoms): 160 to 214 s each on 16 vCPUs (Intel Xeon).", "optB88-vdW single point on a slab in our DFT code, with a search for lower electronic states, 2 runs (84 to 95 atoms): 37 to 55 s each on 16 vCPUs (AMD EPYC, Intel Xeon).", "RPBE single point on a slab in our DFT code, with a search for lower electronic states, 2 runs (84 to 95 atoms): 52 to 58 s each on 16 vCPUs (AMD EPYC, Intel Xeon).", "searches for saddles and their ends with a learned potential, and not DFT (95 atoms): 22 s on one shared H100.", "rev-vdW-DF2 force constants of an adsorbate by finite differences in our DFT code, 2 runs (95 atoms): 565 to 931 s each on 16 vCPUs (Intel Xeon)."]}